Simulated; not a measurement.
{"formula": "Ca2Cu3AuGe4", "space_group": "P-4m2", "property": "Mössbauer parameters", "of": {"nucleus": "197Au"}, "method": {"name": "r²SCAN", "program": "dft", "known_error": "Those of linear gold(I) were 11 to 38% too small, and those of square-planar gold(III) up to 1.9 mm/s off, most of all where the measured one is near zero."}, "notes": ["Spin–orbit coupling is left out, which can move the gradients at and beside Au. In our tests it moved some heavy elements' by next to nothing, and Bi's in Bi₂Se₃ by over half.", "The line was fitted to shifts from −1.47 to +2.45 mm/s, so one outside that range may be further off."], "values": {"sites": {"Au": {"isomer_shift_mm_per_s": null, "quadrupole_splitting_mm_per_s": -0.33, "Vzz_1e21_V_per_m2": -3.14, "asymmetry": 0, "Vzz_axis": "along c"}}}, "structure": {"cell": {"a": 4.171, "c": 10.333}, "sites": [["Ca", "2g", 0, 0.5, 0.2509], ["Cu", "1a", 0, 0, 0], ["Cu", "2g", 0, 0.5, 0.6285], ["Au", "1b", 0.5, 0.5, 0], ["Ge", "1c", 0.5, 0.5, 0.5], ["Ge", "1d", 0, 0, 0.5], ["Ge", "2g", 0, 0.5, 0.8577]], "relaxed_in": "r²SCAN", "starting_structure": "a calculated one from the Alexandria database"}, "ground_state": {"method": "r²SCAN", "program": "dft", "energy_above_hull_meV_per_atom": 59, "magnetic_order": "none"}, "notes_on_the_results": {"notes": ["The parameters are for atoms at rest. Velocities are for the γ ray of 77.3 keV. The splitting has the sign of eQVzz, for the ground level's tabulated quadrupole moment Q of +547 mb (Stone, IAEA, INDC(NDS)-0833, 2021).", "At Au the isomer shift comes out as +2.89 mm/s.", "At Au, a coarser mesh of k-points changes the quadrupole splitting by 0.03 mm/s.", "By Löwdin's projections in the DFT code, Au's d orbitals hold 9.57 electrons, and dxy + dx²−y² − (dxz + dyz)/2 − dz² is +0.03, with z along the axis of Vzz. These counts move charge from anions to cations, so they compare only between sites with like neighbours, and to about 0.03 electron. A positive imbalance makes Vzz more positive, but uneven p orbitals, which aren't counted, often outweigh it.", "The isomer shift is against a source in Pt, from the density at the nucleus by a straight line that is fitted to the measured shifts of 12 sites. It misses those by nearly a fifth of their range, so the shift isn't given as a value."]}, "run_times": {"this_property": ["r²SCAN single point with electric field gradients (10 atoms, 2,250 k-points): 2.4 min on 4 vCPUs (Intel Xeon).", "r²SCAN single point with electric field gradients on a coarser k-mesh as a check (10 atoms, 1,024 k-points): 47 s on 4 vCPUs (Intel Xeon).", "r²SCAN single point (10 atoms, 486 k-points): 41 s on 4 vCPUs (AMD EPYC).", "Together these used 15 vCPU-minutes."]}}